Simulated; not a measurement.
{"formula": "Sr2Zr7O16", "space_group": "R-3", "property": "surface energy and band edges", "of": {"face": "(0 1 -1 2)", "termination": "half a plane of ZrO2, with O at 0.47 Å beneath it as cut"}, "method": {"name": "r²SCAN on a slab, with HSE06 for the band edges that are marked so", "program": "dft", "known_error": "In our tests on ten faces, ionisation energies were on average 0.4 eV off in HSE06 and 0.8 in r²SCAN, and up to 1.1 and 1.7 too low (MgO), and seven faces' affinities 0.3 and 0.4 eV off on average, and up to 0.9 and 1.2; the surface energy is untested."}, "notes": ["The band edges are the crystal's own, and leave out the face's states in the gap.", "The cut leaves half of one plane on each side, and a face that ends in a whole plane can have very different values.", "The cut breaks 17.7 Zr–O (2.11 to 2.30 Å) and 3.2 Sr–O (2.62 Å) bonds per nm², for the two new faces together.", "The slab is bare and stoichiometric. A learned potential (PET-OMat) chose its cut and starting positions, from which r²SCAN relaxed it, with its middle held. A reconstruction may have been missed.", "The remaining notes are on the crystal's structure and ground state.", "The gap in r²SCAN is typically 20 to 30% too narrow, by our tests."], "caution": "Some of these results are doubtful; see the notes after them.", "values": {"surface_energy_J_per_m2": 1.52, "ionisation_energy_eV": 6.47, "electron_affinity_eV": 1.89, "ionisation_energy_hse06_eV": 7.18, "electron_affinity_hse06_eV": 1.51, "gap_at_face_eV": 4.13, "filled_surface_states_above_valence_top_eV": 0.29, "empty_surface_states_below_conduction_bottom_eV": 0.17, "tensile_surface_stress_averaged_over_directions_N_per_m": 0.6, "outer_atoms_move_out_from_slab_middle_A": {"Zr": -0.19, "O": 0.07}}, "structure": {"cell": {"a": 6.417, "c": 26.833}, "sites": [["Sr", "6c", 0, 0, 0.3335], ["Zr", "3a", 0, 0, 0], ["Zr", "18f", 0.0015, 0.3715, 0.885], ["O", "6c", 0, 0, 0.2367], ["O", "6c", 0, 0, 0.4283], ["O", "18f", 0.0057, 0.2802, 0.9577], ["O", "18f", 0.0135, 0.2898, 0.1367]], "relaxed_in": "r²SCAN", "starting_structure": "a calculated one from the Materials Project", "slab": {"atoms": 150, "thickness_A": 15.4, "surface_cell": {"a": 9.68, "b": 12.83, "gamma": 90.0}}}, "ground_state": {"method": "r²SCAN", "program": "dft", "energy_above_hull_meV_per_atom": 0, "magnetic_order": "none"}, "notes_on_the_results": {"notes": ["Relaxing forms new Zr–O bonds of 2.10 Å in place of severed ones.", "It moves O atoms by up to 2.8 Å, so the values are of a face that has rearranged, and may no longer end as it was cut.", "The gap at the face isn't converged with thickness: a thinner slab's is at most 2.13 eV.", "The surface stress isn't converged with thickness: a thinner slab gives 0.0 N/m.", "Another cut of this face gives 1.68 J/m²."]}, "run_times": {"this_property": ["The learned potential PET-OMat, first guess at the structure, which DFT may not use (25 atoms): 15 s on 4 vCPUs (AMD EPYC).", "The learned potential PET-OMat, screening and relaxations of candidate slabs, 4 runs: from 2.5 min (at most 128 atoms, 1 face) to 14 min (at most 128 atoms, 13 faces) on 16 vCPUs, summing to 22 min.", "r²SCAN relaxation in a fixed cell (100 atoms, 4 k-points, cell with vacuum, 5 steps): 5 s on one H100 GPU.", "r²SCAN relaxation in a fixed cell, 7 runs (cell with vacuum): from 29 s (75 atoms, 6 k-points, 7 steps) to 3.1 min (150 atoms, 6 k-points, 5 steps) on 16 vCPUs, summing to 12 min.", "r²SCAN single point, 14 runs: from 7 s (50 atoms, 4 k-points, cell with vacuum) to 3.5 min (150 atoms, 6 k-points, cell with vacuum) on 16 vCPUs, summing to 13 min.", "r²SCAN single point, 2 runs (25 atoms): 8 s (48 k-points) and 31 s (60 k-points) on 4 vCPUs.", "r²SCAN single point with band energies, 4 runs (cell with vacuum): from 1.8 min to 4.9 min (both of those: 150 atoms, 6 k-points, bands at 14 k-points) on 16 vCPUs, summing to 11 min.", "r²SCAN single point with band energies (25 atoms, 25 k-points, bands at 1 k-point): 10 s on 4 vCPUs (Intel Xeon).", "HSE06 single point with band energies (25 atoms, 25 k-points, bands at 3 k-points): 17 s on 16 vCPUs (AMD EPYC).", "HSE06 single point, 4 runs (cell with vacuum): from 34 s (50 atoms, 4 k-points) to 4.7 min (100 atoms, 4 k-points) on 16 vCPUs, summing to 11 min.", "Together these used 19 vCPU-hours and 5 s of an H100.", "These runs were for 4 cuts of its faces together."]}}